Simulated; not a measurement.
{"formula": "Zr2ON2", "space_group": "P1", "property": "relaxed structure and formation energy", "method": {"name": "r²SCAN", "program": "dft", "known_error": "On compounds other than oxides and halides in our tests, it missed measured formation enthalpies by 0.06 eV per atom and volumes by 1.6% on average. Its competing phases and elements may have used any of our builds. Put on one zero, their energies agreed within 0.13 meV per atom in nine of ten, but about one magnetic run in fifty ended in another state."}, "notes": ["A learned potential took the relaxation's first steps, and DFT finished it. No distortion of lower symmetry was looked for, except any that an order of spins or orbitals brings, so the crystal may be unstable against one.", "The hull is built from a list of measured and predicted phases of these elements, in the same method. Most of those were relaxed by a learned potential and then loosely by DFT, which in a few left the potential's cell as it was.", "In our tests the cohesive energies of 22 transition metals missed by 0.4 eV per atom on average, and a compound carries its elements' errors in proportion.", "A label such as Zr1 counts that element's sites, in the structure's order.", "The formation energy is relative to ω-Zr (lower in r²SCAN than its usual form), O₂ molecules and N₂ molecules.", "The gap in r²SCAN is typically 20 to 30% too narrow, by our tests."], "values": {"formation_energy_eV_per_atom": -2.403, "energy_above_hull_meV_per_atom": 0, "cohesive_energy_eV_per_atom": 7.16, "band_gap_eV": 2.22, "gap_is_direct": false, "least_direct_gap_eV": 2.29, "density_g_per_cm3": 5.76, "volume_Å3_per_atom": 13.06, "magnetic_order": "none", "dimensions_of_bonding": 3, "is_polar": true, "nearest_neighbours_Å": {"Zr–N": 2.07, "Zr–O": 2.1}, "neighbours": {"Zr1 and Zr12": "3 N at 2.12 to 2.20 Å and 3 O at 2.15 to 2.22 Å", "Zr2, Zr7 and Zr14": "5 N at 2.12 to 2.25 Å and 1 O at 2.24 to 2.36 Å", "Zr3, Zr5, Zr9, Zr10, Zr13 and Zr15": "4 N at 2.10 to 2.30 Å and 2 O at 2.19 to 2.32 Å", "Zr4 and Zr8": "4 N at 2.11 to 2.19 Å and 2 O at 2.26 to 2.36 Å", "Zr6": "3 N (1 at 2.10, 1 at 2.13 and 1 at 2.14 Å) and 3 O (1 at 2.21 and 2 at 2.24 Å) [ZrN₃O₃ octahedron, angles 80 to 104°]", "Zr11": "6 N at 2.16 to 2.29 Å", "Zr16": "2 N at 2.07 and 2.15 Å and 4 O (1 at 2.10, 1 at 2.18 and 2 at 2.20 Å)", "O1, O2, O3, O4, O5, O6, O7 and O8": "4 Zr at 2.10 to 2.36 Å", "N1, N2, N3, N4, N5, N6, N7, N8, N9, N10, N11, N12, N13, N14, N15 and N16": "4 Zr at 2.07 to 2.30 Å"}, "shortest_distances_of_other_pairs_Å": {"Zr–Zr": 3.23}, "lowest_mixture_of_other_formulas": [{"formula": "Zr3O3N2", "space_group": "Cm", "share_of_atoms": 0.533, "formation_energy_eV_per_atom": -2.903, "structure_is_from": "the Materials Project"}, {"formula": "Zr3N4", "space_group": "Pnma", "share_of_atoms": 0.467, "formation_energy_eV_per_atom": -1.806, "structure_is_from": "the Materials Project"}], "energy_above_that_mixture_meV_per_atom": -12}, "structure": {"cell": {"a": 8.762, "b": 8.789, "c": 8.796, "alpha": 109.47, "beta": 109.44, "gamma": 109.34}, "sites": [["Zr", "1a", 0, 0, 0], ["Zr", "1a", 0.0059, 0.4929, 0.5013], ["Zr", "1a", 0.0394, 0.7059, 0.2438], ["Zr", "1a", 0.226, 0.1845, 0.4616], ["Zr", "1a", 0.2567, 0.4712, 0.226], ["Zr", "1a", 0.2675, 0.9636, 0.7152], ["Zr", "1a", 0.2919, 0.7451, 0.9635], ["Zr", "1a", 0.4738, 0.2148, 0.1833], ["Zr", "1a", 0.4916, 0.9223, 0.4221], ["Zr", "1a", 0.5118, 0.4348, 0.9262], ["Zr", "1a", 0.5388, 0.7145, 0.7504], ["Zr", "1a", 0.7195, 0.6776, 0.4704], ["Zr", "1a", 0.7456, 0.9669, 0.2069], ["Zr", "1a", 0.7576, 0.4728, 0.7146], ["Zr", "1a", 0.7865, 0.2532, 0.9699], ["Zr", "1a", 0.9733, 0.2204, 0.6761], ["O", "1a", 0.0275, 0.2224, 0.9377], ["O", "1a", 0.2071, 0.9529, 0.9372], ["O", "1a", 0.2166, 0.2008, 0.7309], ["O", "1a", 0.4916, 0.4758, 0.1795], ["O", "1a", 0.7151, 0.1877, 0.6819], ["O", "1a", 0.7682, 0.9306, 0.4546], ["O", "1a", 0.9803, 0.9157, 0.1985], ["O", "1a", 0.9815, 0.7444, 0.4767], ["N", "1a", 0.0148, 0.4519, 0.247], ["N", "1a", 0.0268, 0.4912, 0.7603], ["N", "1a", 0.2406, 0.6891, 0.1691], ["N", "1a", 0.2624, 0.231, 0.2523], ["N", "1a", 0.2863, 0.7284, 0.7025], ["N", "1a", 0.3004, 0.9784, 0.4897], ["N", "1a", 0.4807, 0.4287, 0.6704], ["N", "1a", 0.4834, 0.7004, 0.4827], ["N", "1a", 0.5176, 0.6925, 0.9924], ["N", "1a", 0.5243, 0.1911, 0.9515], ["N", "1a", 0.5266, 0.0095, 0.2259], ["N", "1a", 0.7216, 0.4241, 0.4407], ["N", "1a", 0.7492, 0.0004, 0.9799], ["N", "1a", 0.7887, 0.5113, 0.986], ["N", "1a", 0.8067, 0.7387, 0.7491], ["N", "1a", 0.9956, 0.2323, 0.4437]], "relaxed_in": "r²SCAN", "before_relaxation": {"source": "a calculated one from the Materials Project", "space_group": "P1", "cell": {"a": 8.766, "b": 8.792, "c": 8.799, "alpha": 109.47, "beta": 109.44, "gamma": 109.34}, "sites": [["Zr", "1a", 0, 0, 0], ["Zr", "1a", 0.0058, 0.4929, 0.5013], ["Zr", "1a", 0.0393, 0.706, 0.2438], ["Zr", "1a", 0.226, 0.1846, 0.4616], ["Zr", "1a", 0.2566, 0.4712, 0.2259], ["Zr", "1a", 0.2673, 0.9637, 0.7152], ["Zr", "1a", 0.2918, 0.7451, 0.9635], ["Zr", "1a", 0.4738, 0.2147, 0.1834], ["Zr", "1a", 0.4915, 0.9224, 0.4222], ["Zr", "1a", 0.5117, 0.4348, 0.9263], ["Zr", "1a", 0.5387, 0.7145, 0.7504], ["Zr", "1a", 0.7194, 0.6777, 0.4704], ["Zr", "1a", 0.7456, 0.9668, 0.2069], ["Zr", "1a", 0.7577, 0.4731, 0.7148], ["Zr", "1a", 0.7863, 0.2531, 0.9698], ["Zr", "1a", 0.9732, 0.2203, 0.6761], ["O", "1a", 0.0273, 0.2222, 0.9376], ["O", "1a", 0.2071, 0.9529, 0.9373], ["O", "1a", 0.2166, 0.2008, 0.7309], ["O", "1a", 0.4916, 0.4759, 0.1796], ["O", "1a", 0.715, 0.1879, 0.682], ["O", "1a", 0.7682, 0.9308, 0.4548], ["O", "1a", 0.9803, 0.9157, 0.1985], ["O", "1a", 0.9815, 0.7443, 0.4767], ["N", "1a", 0.0146, 0.4519, 0.2469], ["N", "1a", 0.0268, 0.4912, 0.7603], ["N", "1a", 0.2405, 0.6892, 0.1692], ["N", "1a", 0.2624, 0.2311, 0.2523], ["N", "1a", 0.2862, 0.7284, 0.7024], ["N", "1a", 0.3002, 0.9784, 0.4898], ["N", "1a", 0.4807, 0.4289, 0.6705], ["N", "1a", 0.4833, 0.7004, 0.4827], ["N", "1a", 0.5175, 0.6926, 0.9925], ["N", "1a", 0.5242, 0.1911, 0.9516], ["N", "1a", 0.5265, 0.0095, 0.226], ["N", "1a", 0.7216, 0.4242, 0.4408], ["N", "1a", 0.7491, 0.0004, 0.9799], ["N", "1a", 0.7886, 0.5114, 0.9861], ["N", "1a", 0.8068, 0.7388, 0.7491], ["N", "1a", 0.9956, 0.2323, 0.4437]]}}, "notes_on_the_results": {"notes": ["Through its 0 to 4 O and 2 to 6 N, each Zr shares edges with 6 Zr, and corners with 6 Zr (Zr–N/O–Zr 121 to 131°).", "No moments survive from a start with parallel spins.", "The band gap is indirect, from the zone-boundary point k = (−0.5, 0.5, 0.5) to Γ. The least direct gap lies at Γ. Here k is in the reciprocal axes of the conventional cell."]}, "run_times": {"relaxation_and_ground_state": ["The learned potential PET-MAD, first guess at the structure, which DFT may not use (40 atoms): 19 s on 4 vCPUs (AMD EPYC).", "r²SCAN single point, 2 runs (40 atoms): 34 s (3×3×3 k-mesh, spin-polarised) and 54 s (96 k-points) on 16 vCPUs (AMD EPYC).", "r²SCAN relaxation (40 atoms, 3×3×3 k-mesh, 6 steps): 30 s on 16 vCPUs (AMD EPYC).", "r²SCAN single point with band energies, 2 runs (40 atoms, 3×3×3 k-mesh): 36 s (bands at 33 k-points) and 59 s (bands at 127 k-points) on 16 vCPUs (AMD EPYC).", "Together these used 58 vCPU-minutes."]}}